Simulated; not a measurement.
{"subject": "A step of wet etching: the Cd–Se bond of Cd(OH)(H₂O)₂–SeH, attacked in water by H₂O₂, as an oxidant, with 3 further water molecules", "context": "The cluster is a free molecule that stands for one site of CdSe, with no lattice to hold it. A metal starts with at most four neighbours here, fewer than it has in many solids, and so may react far more easily than its film. Its levels include its uptake of water, which is taken to be fast, so they aren't like for like with a nonmetal's. It can take up only the case's own few waters, which it shares with any second metal, so it may still have too few. The etchant is met in peroxide baths. Clusters and etchants are crossed systematically, so this needn't be a workable etch, and one step's rate isn't a film's etch rate.", "cluster_smiles": "[OH][Cd:1](<-[OH2])(<-[OH2])[SeH:2]", "etchant_smiles": "[OH:3][OH:4]", "numbered_atoms": "1 is the centre, 2 leaves it, and 3 or an atom like it attacks, and parts from 4. Protons on N, O, S and halogens are free to move, so the names are of the starting forms.", "total_charge": 0, "method": {"search": "A learned potential (OrbMol-v2), with a correction for the solvent that we fitted to DFT, searched at random for the complexes, intermediates and saddles, with protons passing directly or by way of the other molecules. It kept only paths on which the named etchant breaks the named bond, though a water may bind the centre too, and which leave the cluster's other bonds whole. So an attack by another of the molecules, on another bond or on a capping group may be faster. Most of that search ran on a quicker network that we taught to copy the potential, which then refined the lowest. A second search tried more of the waters on each metal, and other ways of sharing them and their protons, at the minima and saddles of the likelier paths, and a third did so again at those that then seemed to decide the barrier. DFT converged those that seemed clearly lower, and ωB97M-V chose among them. B3LYP-D4 binds each of a metal's ligands about 10 kJ/mol more weakly than ωB97M-V. That, and its liking for H₃O⁺, were then allowed for in choosing those forms, the paths and the side wells. A further search sought only a 1,2-shift, in which the oxidant's O binds one end of the bond, and the other end moves on to it as the oxidant splits. All structures are closed shells, so no path by way of radicals, or of the solid's own electrons and holes, was searched.", "structures_and_vibrations": "B3LYP-D4 in PySCF, in a C-PCM continuum of water with SMD's radii (but at least 2 Å for metals), then converged the lowest candidates, followed each saddle downhill to both its ends by relaxations in short steps, and gave the vibrations, by differences of its forces. Its basis is def2-SVP on H to F, and def2-TZVP on heavier atoms without the main groups' f functions, with diffuse functions on N, chalcogens and halogens. Every structure, vibration and energy here is from DFT or beyond. ", "energies": "Final energies are single points by PySCF, in the def2-TZVPD basis with density fitting, in SMD's continuum of water at 25 °C, with SMD18's radii for Br and I and at least 2 Å for each metal. Elements past Kr have def2's scalar-relativistic core potentials, and there is no other relativity, no spin–orbit coupling and no counterpoise correction. The second continuum is C-PCM, with 1.2 times the van der Waals radii (1.32 Å for H, and at least 2.4 Å for metals) and no surface tensions. The values in a vacuum are on the same structures. There most ions with two or more negative charges don't bind their last electrons, which only the basis holds in. CCSD(T) is a composite estimate of its basis limit in a vacuum, with ωB97M-V's solvation energy added: Hartree–Fock in quadruple zeta, MP2's correlation extrapolated from triple and quadruple zeta (both by PySCF), and Psi4's DLPNO-CCSD(T) less its local MP2 in triple zeta, with its normal cut-offs, but for a tight one on pairs and looser ones on triples. The bases are jun-cc-pV(n+d)Z for H, B to F and Al to Cl, cc-pwCVnZ for the d block, and aug-cc-pwCVnZ less its highest diffuse shell for the heavier p block, with core potentials from Cu on. The d block's outer cores and the heavier p block's d shells are correlated, and other cores are frozen. On 14 small reactions of ours, the local approximation was 0.014 eV (0.6% of their mean size) from canonical CCSD(T) on average, and at most 0.04 eV (3%), and bound every complex a little too weakly.", "charges_and_bond_orders": "Charges, Wiberg's bond orders (both in intrinsic atomic orbitals) and frontier levels are ωB97M-V's in SMD. Atoms are numbered by their lines in that point's own structure, and angles are in degrees.", "free_energies": "A free energy adds to each method's energy the zero-point and thermal terms of a rigid rotor and harmonic oscillator, with Grimme's free-rotor entropy for soft modes, at 1 mol/L. Each state is the lowest arrangement that was found for it, with no symmetry number or entropy of conformers, so values are for one bond. Changes of conformer and of hydrogen bonds, the moves of protons away from an intermediate's centre or within the reactants' and products' complexes, and a metal's uptake of water are all taken to be fast.", "barriers_and_rates": "The barrier is the largest rise in free energy along the path, from the separate reactants, their complex, or any intermediate that is reached before that rise's top. B3LYP-D4, with estimated thermal terms, judges which minima off the path are so reached. But where such a minimum seemed deep enough to raise the barrier, and its way in lay within about 30 kJ/mol of that top, ωB97M-V at 25 °C settles it for all methods. Every method's barrier is along the path that is lowest by ωB97M-V, which needn't be its own lowest. Rates are Eyring's, with no tunnelling or recrossing. The continuum is that of pure water at 25 °C at every temperature, which is a rough stand-in for a hot or concentrated bath, and its own entropy is counted in the energy. Bringing molecules together costs a gas's entropy here, so a barrier from the separate reactants probably grows too fast with temperature, by roughly 15 kJ/mol in 100 K, and these rates give no reliable activation energy."}, "known_errors": "These calculations missed their check against measurements, in every method. On 31 measured rates of molecules in water, ωB97M-V's barriers are 13 kJ/mol (17%) off on average, which is over a hundredfold in rate. It orders 49 of 53 clearly different pairs of molecules' rates rightly, but its differences are about as far off as the measured ones are large. Against 19 etch rates of Si, Ge and their compounds, each taken as one site's barrier, it's 27 kJ/mol (30%) off, and orders only 16 of 21 clear pairs rightly, so it doesn't predict selectivities. Its 22 activation energies are 30 kJ/mol (51%) too low on average. No molecule tested an oxidation, fluoride's attack on Si, or any bond of Si or Ge but Si–O, and nothing tested HfO₂, ZrO₂, a low-k film or any III–V compound but AlN. For metals, ωB97M-V's barriers are 15 kJ/mol (29%) too low on average for eight exchanges on dissolved Al and Ga. Against nine etch rates of metals' oxides they are 44 (54%) too low, and order only 8 of 14 clear pairs rightly. In our oxidations by peroxides, ωB97M-V is on average 14 kJ/mol (about 12% of the barrier) above CCSD(T) at 100 highest saddles whose O–O is over 1.7 Å, by up to 49, but on average level with it at 292 shorter ones. So a barrier with a long O–O is probably too high, and its choice between two mechanisms with unlike O–O lengths is unreliable. The products' complex is the lowest oxidised form that was found, which may lie further steps beyond the last saddle. In our own tests, three new searches in place of the one, with an earlier and less thorough way of following them up, moved 102 barriers by 4 kJ/mol (6%) on average, 13 of them by over 10, and by at most 26. Converging and vibrating the structures again in a triple-zeta basis on every atom moved 21 smaller cases' barriers by 1.2 kJ/mol (1.4%) on average, and by at most 4. The forces leave out the grid's response. Adding it, on a finer grid, moved 34 structures' free energies by 0.3 kJ/mol on average (0.4% of a typical barrier), and by at most 3.", "separate_reactants": {"about": "The zero of every level is the cluster alone at 1 mol/L, and the etchant together with its waters at 1 mol/L, each in the continuum. Its metal has taken up no more water there, so the other levels include any that it then binds.", "cluster": {"centre": "Cd2", "centre's_charge": 1.43, "centre's_neighbours": [{"atoms": "Cd2–Se5", "group": "SeH, which leaves", "length_ang": 2.551, "bond_order": 0.45, "charge": -0.75}, {"atoms": "Cd2–O1", "group": "OH", "length_ang": 2.111, "bond_order": 0.25, "charge": -1.2, "hydrogen_bonds_accepted": 0, "angle_from_the_leaving_atom": 150}, {"atoms": "Cd2–O3", "group": "OH₂", "length_ang": 2.425, "bond_order": 0.06, "charge": -0.81, "hydrogen_bonds_accepted": 0, "angle_from_the_leaving_atom": 106}, {"atoms": "Cd2–O4", "group": "OH₂", "length_ang": 2.416, "bond_order": 0.06, "charge": -0.81, "hydrogen_bonds_accepted": 0, "angle_from_the_leaving_atom": 107}], "highest_filled_eV": -8.669, "lowest_empty_eV": 0.51, "imaginary_modes_counted_as_real_per_cm": ["85i", "64i"]}, "etchant_with_its_waters": {"molecules": "H₂O₂ + 3 H₂O", "highest_filled_eV": -10.452}}, "mechanism": "oxidation in several steps", "lowest_path_found": [{"point": "the reactants' complex", "molecules": "CdSeH₈O₄ + H₂O₂ + 2 H₂O", "free_energy_at_25_C_kJ_per_mol": {"ωB97M-V": -6.4, "PBE0-D3(BJ)": -10.2, "r²SCAN-D4": -18.9, "LC-ωPBE-D3(BJ)": -3.7, "ωB97M-V in C-PCM": -23.8}, "energy_without_thermal_terms_by_ωB97M-V_kJ_per_mol": -82.4, "centre": "Cd2", "centre's_charge": 1.45, "centre's_neighbours": [{"atoms": "Cd2–Se5", "group": "SeH, which leaves", "length_ang": 2.583, "bond_order": 0.41, "charge": -0.78}, {"atoms": "Cd2–O1", "group": "OH", "length_ang": 2.194, "bond_order": 0.18, "charge": -0.99, "hydrogen_bonds_accepted": 2, "angle_from_the_leaving_atom": 138}, {"atoms": "Cd2–O3", "group": "OH₂", "length_ang": 2.373, "bond_order": 0.08, "charge": -0.83, "hydrogen_bonds_accepted": 0, "angle_from_the_leaving_atom": 116}, {"atoms": "Cd2–O4", "group": "OH₂", "length_ang": 2.476, "bond_order": 0.06, "charge": -0.83, "hydrogen_bonds_accepted": 0, "angle_from_the_leaving_atom": 99}, {"atoms": "Cd2–O10", "group": "OH₂", "length_ang": 2.495, "bond_order": 0.06, "charge": -0.83, "hydrogen_bonds_accepted": 0, "angle_from_the_leaving_atom": 102}]}, {"point": "saddle 1", "what": "Between the two ends of its descents, Cd2–O6 forms, H17 moves from O6 to O9 and H21 moves from O9 to O1.", "unstable_mode_per_cm": "630i", "that_mode_mostly_changes": ["O9–H21", "O1–H21"], "free_energy_at_25_C_kJ_per_mol": {"ωB97M-V": 14.4, "PBE0-D3(BJ)": 3.8, "r²SCAN-D4": -4.4, "LC-ωPBE-D3(BJ)": 11.8, "ωB97M-V in C-PCM": 3.8}, "energy_without_thermal_terms_by_ωB97M-V_kJ_per_mol": -41.0, "centre": "Cd2", "centre's_charge": 1.46, "centre's_neighbours": [{"atoms": "Cd2–Se5", "group": "SeH, which leaves", "length_ang": 2.582, "bond_order": 0.41, "charge": -0.71}, {"atoms": "Cd2–O1", "group": "OH₂", "length_ang": 2.228, "bond_order": 0.15, "charge": -0.94, "hydrogen_bonds_accepted": 0, "angle_from_the_leaving_atom": 127}, {"atoms": "Cd2–O3", "group": "OH₂", "length_ang": 2.299, "bond_order": 0.11, "charge": -0.85, "hydrogen_bonds_accepted": 0, "angle_from_the_leaving_atom": 128}, {"atoms": "Cd2–O4", "group": "OH₂", "length_ang": 2.416, "bond_order": 0.08, "charge": -0.83, "hydrogen_bonds_accepted": 0, "angle_from_the_leaving_atom": 106}, {"atoms": "Cd2–O6", "group": "OH(O)", "length_ang": 2.687, "bond_order": 0.04, "charge": -0.47, "hydrogen_bonds_accepted": 1, "angle_from_the_leaving_atom": 88}], "other_changing_bonds": [{"atoms": "O1–H21", "length_ang": 1.149, "bond_order": 0.49}, {"atoms": "O6–H17", "length_ang": 1.081, "bond_order": 0.56}, {"atoms": "O9–H17", "length_ang": 1.397, "bond_order": 0.29}, {"atoms": "O9–H21", "length_ang": 1.285, "bond_order": 0.37}]}, {"point": "intermediate 1", "what": "an intermediate with the bond whole, and a new group other than water on the metal", "molecules": "CdSeH₈O₅ + 3 H₂O", "free_energy_at_25_C_kJ_per_mol": {"ωB97M-V": -2.6, "PBE0-D3(BJ)": -6.8, "r²SCAN-D4": -16.4, "LC-ωPBE-D3(BJ)": 1.4, "ωB97M-V in C-PCM": -18.8}, "energy_without_thermal_terms_by_ωB97M-V_kJ_per_mol": -76.4, "centre": "Cd2", "centre's_charge": 1.45, "centre's_neighbours": [{"atoms": "Cd2–Se5", "group": "SeH, which leaves", "length_ang": 2.576, "bond_order": 0.42, "charge": -0.77}, {"atoms": "Cd2–O1", "group": "OH₂", "length_ang": 2.354, "bond_order": 0.09, "charge": -0.84, "hydrogen_bonds_accepted": 0, "angle_from_the_leaving_atom": 120}, {"atoms": "Cd2–O3", "group": "OH₂", "length_ang": 2.525, "bond_order": 0.06, "charge": -0.83, "hydrogen_bonds_accepted": 0, "angle_from_the_leaving_atom": 99}, {"atoms": "Cd2–O4", "group": "OH₂", "length_ang": 2.453, "bond_order": 0.07, "charge": -0.83, "hydrogen_bonds_accepted": 0, "angle_from_the_leaving_atom": 102}, {"atoms": "Cd2–O6", "group": "O(O)", "length_ang": 2.231, "bond_order": 0.17, "charge": -0.69, "hydrogen_bonds_accepted": 1, "angle_from_the_leaving_atom": 141}]}, {"point": "saddle 2", "what": "Between the two ends of its descents, Se5–O6 forms, Cd2–Se5 breaks, O6–O7 breaks and H24 moves from O4 to O7.", "unstable_mode_per_cm": "463i", "that_mode_mostly_changes": ["O6–O7", "Se5–O6"], "free_energy_at_25_C_kJ_per_mol": {"ωB97M-V": 109.1, "PBE0-D3(BJ)": 92.8, "r²SCAN-D4": 41.0, "LC-ωPBE-D3(BJ)": 137.0, "ωB97M-V in C-PCM": 101.8}, "energy_without_thermal_terms_by_ωB97M-V_kJ_per_mol": 42.1, "centre": "Cd2", "centre's_charge": 1.53, "centre's_neighbours": [{"atoms": "Cd2–Se5", "group": "SeH(O), which leaves", "length_ang": 2.707, "bond_order": 0.24, "charge": -0.53}, {"atoms": "Cd2–O1", "group": "OH₂", "length_ang": 2.348, "bond_order": 0.1, "charge": -0.8, "hydrogen_bonds_accepted": 0, "angle_from_the_leaving_atom": 125}, {"atoms": "Cd2–O3", "group": "OH₂", "length_ang": 2.389, "bond_order": 0.1, "charge": -0.83, "hydrogen_bonds_accepted": 0, "angle_from_the_leaving_atom": 99}, {"atoms": "Cd2–O4", "group": "OH₂", "length_ang": 2.353, "bond_order": 0.1, "charge": -0.86, "hydrogen_bonds_accepted": 0, "angle_from_the_leaving_atom": 139}, {"atoms": "Cd2–O6", "group": "O(O)(Se)", "length_ang": 2.334, "bond_order": 0.09, "charge": -0.64, "hydrogen_bonds_accepted": 2, "angle_from_the_leaving_atom": 58}, {"atoms": "Cd2–O10", "group": "OH₂", "length_ang": 2.394, "bond_order": 0.09, "charge": -0.83, "hydrogen_bonds_accepted": 0, "angle_from_the_leaving_atom": 95}], "other_changing_bonds": [{"atoms": "O4–H24", "length_ang": 1.023, "bond_order": 0.67}, {"atoms": "Se5–O6", "length_ang": 2.452, "bond_order": 0.41}, {"atoms": "O6–O7", "length_ang": 1.866, "bond_order": 0.58}, {"atoms": "O7–H24", "length_ang": 1.567, "bond_order": 0.18}]}, {"point": "the products' complex", "molecules": "CdSeH₁₀O₆ + 2 H₂O", "free_energy_at_25_C_kJ_per_mol": {"ωB97M-V": -142.9, "PBE0-D3(BJ)": -130.8, "r²SCAN-D4": -151.2, "LC-ωPBE-D3(BJ)": -137.9, "ωB97M-V in C-PCM": -149.5}, "energy_without_thermal_terms_by_ωB97M-V_kJ_per_mol": -204.4, "centre": "Cd2", "centre's_charge": 1.54, "centre's_neighbours": [{"atoms": "Cd2–Se5", "group": "SeH(O), which leaves", "length_ang": 3.48, "bond_order": 0, "charge": 0.28}, {"atoms": "Cd2–O1", "group": "OH", "length_ang": 2.181, "bond_order": 0.22, "charge": -1.09, "hydrogen_bonds_accepted": 1}, {"atoms": "Cd2–O3", "group": "OH₂", "length_ang": 2.512, "bond_order": 0.07, "charge": -0.82, "hydrogen_bonds_accepted": 0}, {"atoms": "Cd2–O4", "group": "OH₂", "length_ang": 2.47, "bond_order": 0.07, "charge": -0.84, "hydrogen_bonds_accepted": 0}, {"atoms": "Cd2–O6", "group": "O(Se)", "length_ang": 2.202, "bond_order": 0.19, "charge": -1.03, "hydrogen_bonds_accepted": 1}, {"atoms": "Cd2–O8", "group": "OH₂", "length_ang": 2.453, "bond_order": 0.08, "charge": -0.81, "hydrogen_bonds_accepted": 0}, {"atoms": "Cd2–O9", "group": "OH₂", "length_ang": 2.435, "bond_order": 0.08, "charge": -0.81, "hydrogen_bonds_accepted": 0}], "imaginary_modes_counted_as_real_per_cm": ["53i"]}], "barrier": {"at_25_C_kJ_per_mol": {"ωB97M-V": 115.5, "PBE0-D3(BJ)": 102.9, "r²SCAN-D4": 59.9, "LC-ωPBE-D3(BJ)": 140.7, "ωB97M-V in C-PCM": 125.5}, "range_over_the_methods_kJ_per_mol": 80.8, "that_range_as_percent_of_ωB97M-V's_barrier": 70, "by_ωB97M-V_it_runs": "from the reactants' complex to saddle 2", "its_parts_by_ωB97M-V_kJ_per_mol": {"energy_in_a_vacuum": 165.9, "the_continuum": -41.5, "zero_point_energy": -9.2, "thermal_enthalpy": 1.1, "minus_T_times_entropy": -0.9}, "the_same_rise_by_the_structures'_B3LYP-D4_kJ_per_mol": 87.0}, "rates": [{"celsius": 25, "barrier_by_ωB97M-V_kJ_per_mol": 115.5, "log10_of_the_rate_per_second_with_1_mol_per_L_of_etchant": {"ωB97M-V": -7.4, "PBE0-D3(BJ)": -5.2, "r²SCAN-D4": 2.3, "LC-ωPBE-D3(BJ)": -11.9, "ωB97M-V in C-PCM": -9.2}}, {"celsius": 80, "barrier_by_ωB97M-V_kJ_per_mol": 121.2, "log10_of_the_rate_per_second_with_1_mol_per_L_of_etchant": {"ωB97M-V": -5.1, "PBE0-D3(BJ)": -2.7, "r²SCAN-D4": 4.0, "LC-ωPBE-D3(BJ)": -9.2, "ωB97M-V in C-PCM": -5.7}}], "another_path": {"mechanism": "oxidation in several steps", "points": ["the reactants' complex", {"point": "saddle 3", "what": "Between the two ends of its descents, Cd2–O6 forms.", "unstable_mode_per_cm": "49i", "that_mode_mostly_changes": ["Cd2–O6"], "free_energy_at_25_C_kJ_per_mol": {"ωB97M-V": 16.8, "PBE0-D3(BJ)": 11.2, "r²SCAN-D4": 1.3, "LC-ωPBE-D3(BJ)": 15.6, "ωB97M-V in C-PCM": 6.1}, "energy_without_thermal_terms_by_ωB97M-V_kJ_per_mol": -42.2, "centre": "Cd2", "centre's_charge": 1.47, "centre's_neighbours": [{"atoms": "Cd2–Se5", "group": "SeH, which leaves", "length_ang": 2.59, "bond_order": 0.41, "charge": -0.71}, {"atoms": "Cd2–O1", "group": "OH₂", "length_ang": 2.265, "bond_order": 0.13, "charge": -0.87, "hydrogen_bonds_accepted": 0, "angle_from_the_leaving_atom": 154}, {"atoms": "Cd2–O3", "group": "OH₂", "length_ang": 2.444, "bond_order": 0.07, "charge": -0.81, "hydrogen_bonds_accepted": 0, "angle_from_the_leaving_atom": 103}, {"atoms": "Cd2–O4", "group": "OH₂", "length_ang": 2.388, "bond_order": 0.08, "charge": -0.81, "hydrogen_bonds_accepted": 0, "angle_from_the_leaving_atom": 115}, {"atoms": "Cd2–O6", "group": "OH(O)", "length_ang": 3.086, "bond_order": 0, "charge": -0.5, "hydrogen_bonds_accepted": 0, "angle_from_the_leaving_atom": 82}, {"atoms": "Cd2–O10", "group": "OH₂", "length_ang": 2.417, "bond_order": 0.08, "charge": -0.84, "hydrogen_bonds_accepted": 0, "angle_from_the_leaving_atom": 96}]}, {"point": "intermediate 2", "what": "an intermediate with the bond whole, and a new group other than water on the metal", "molecules": "CdSeH₈O₅ + 3 H₂O", "free_energy_at_25_C_kJ_per_mol": {"ωB97M-V": -4.5, "PBE0-D3(BJ)": -9.2, "r²SCAN-D4": -15.9, "LC-ωPBE-D3(BJ)": -2.4, "ωB97M-V in C-PCM": -21.3}, "energy_without_thermal_terms_by_ωB97M-V_kJ_per_mol": -75.0, "centre": "Cd2", "centre's_charge": 1.45, "centre's_neighbours": [{"atoms": "Cd2–Se5", "group": "SeH, which leaves", "length_ang": 2.569, "bond_order": 0.43, "charge": -0.77}, {"atoms": "Cd2–O1", "group": "OH", "length_ang": 2.202, "bond_order": 0.18, "charge": -0.99, "hydrogen_bonds_accepted": 2, "angle_from_the_leaving_atom": 140}, {"atoms": "Cd2–O3", "group": "OH₂", "length_ang": 2.323, "bond_order": 0.1, "charge": -0.86, "hydrogen_bonds_accepted": 0, "angle_from_the_leaving_atom": 117}, {"atoms": "Cd2–O4", "group": "OH₂", "length_ang": 2.436, "bond_order": 0.07, "charge": -0.83, "hydrogen_bonds_accepted": 0, "angle_from_the_leaving_atom": 107}, {"atoms": "Cd2–O6", "group": "OH(O)", "length_ang": 2.725, "bond_order": 0.03, "charge": -0.47, "hydrogen_bonds_accepted": 0, "angle_from_the_leaving_atom": 94}]}, {"point": "saddle 4", "what": "Between the two ends of its descents, Se5–O6 forms, Cd2–O6 breaks, O6–O7 breaks and H14 moves from O4 to O7.", "unstable_mode_per_cm": "440i", "that_mode_mostly_changes": ["O6–O7", "Se5–O6"], "free_energy_at_25_C_kJ_per_mol": {"ωB97M-V": 118.6, "PBE0-D3(BJ)": 92.2, "r²SCAN-D4": 39.8, "LC-ωPBE-D3(BJ)": 145.7, "ωB97M-V in C-PCM": 101.5}, "energy_without_thermal_terms_by_ωB97M-V_kJ_per_mol": 53.8, "centre": "Cd2", "centre's_charge": 1.5, "centre's_neighbours": [{"atoms": "Cd2–Se5", "group": "SeH(O), which leaves", "length_ang": 2.657, "bond_order": 0.3, "charge": -0.5}, {"atoms": "Cd2–O1", "group": "OH", "length_ang": 2.196, "bond_order": 0.2, "charge": -1.01, "hydrogen_bonds_accepted": 2, "angle_from_the_leaving_atom": 138}, {"atoms": "Cd2–O3", "group": "OH₂", "length_ang": 2.433, "bond_order": 0.08, "charge": -0.83, "hydrogen_bonds_accepted": 0, "angle_from_the_leaving_atom": 96}, {"atoms": "Cd2–O4", "group": "OH₂", "length_ang": 2.384, "bond_order": 0.08, "charge": -0.84, "hydrogen_bonds_accepted": 0, "angle_from_the_leaving_atom": 128}, {"atoms": "Cd2–O6", "group": "OH(O)(Se)", "length_ang": 2.648, "bond_order": 0, "charge": -0.48, "hydrogen_bonds_accepted": 0, "angle_from_the_leaving_atom": 56}, {"atoms": "Cd2–O9", "group": "OH₂", "length_ang": 2.452, "bond_order": 0.07, "charge": -0.83, "hydrogen_bonds_accepted": 0, "angle_from_the_leaving_atom": 93}], "other_changing_bonds": [{"atoms": "Se5–O6", "length_ang": 2.477, "bond_order": 0.34}, {"atoms": "O6–O7", "length_ang": 1.801, "bond_order": 0.66}]}, {"point": "intermediate 3", "what": "an intermediate with the bond whole, and no new group other than water on the metal, after the oxidant has split", "molecules": "CdSeH₁₀O₆ + 2 H₂O", "free_energy_at_25_C_kJ_per_mol": {"ωB97M-V": -141.4, "PBE0-D3(BJ)": -137.2, "r²SCAN-D4": -153.9, "LC-ωPBE-D3(BJ)": -141.7, "ωB97M-V in C-PCM": -148.2}, "energy_without_thermal_terms_by_ωB97M-V_kJ_per_mol": -203.0, "centre": "Cd2", "centre's_charge": 1.52, "centre's_neighbours": [{"atoms": "Cd2–Se5", "group": "SeH(O), which leaves", "length_ang": 2.995, "bond_order": 0.11, "charge": 0.32}, {"atoms": "Cd2–O1", "group": "OH", "length_ang": 2.201, "bond_order": 0.2, "charge": -1.0, "hydrogen_bonds_accepted": 2, "angle_from_the_leaving_atom": 96}, {"atoms": "Cd2–O3", "group": "OH₂", "length_ang": 2.446, "bond_order": 0.08, "charge": -0.83, "hydrogen_bonds_accepted": 0, "angle_from_the_leaving_atom": 94}, {"atoms": "Cd2–O4", "group": "OH", "length_ang": 2.199, "bond_order": 0.2, "charge": -1.07, "hydrogen_bonds_accepted": 1, "angle_from_the_leaving_atom": 79}, {"atoms": "Cd2–O8", "group": "OH₂", "length_ang": 2.483, "bond_order": 0.07, "charge": -0.81, "hydrogen_bonds_accepted": 0, "angle_from_the_leaving_atom": 90}, {"atoms": "Cd2–O10", "group": "OH₂", "length_ang": 2.425, "bond_order": 0.08, "charge": -0.84, "hydrogen_bonds_accepted": 0, "angle_from_the_leaving_atom": 174}]}, {"point": "saddle 5", "what": "Between the two ends of its descents, Cd2–Se5 breaks.", "unstable_mode_per_cm": "29i", "that_mode_mostly_changes": ["Cd2–Se5"], "free_energy_at_25_C_kJ_per_mol": {"ωB97M-V": -133.4, "PBE0-D3(BJ)": -126.2, "r²SCAN-D4": -143.7, "LC-ωPBE-D3(BJ)": -131.9, "ωB97M-V in C-PCM": -138.1}, "energy_without_thermal_terms_by_ωB97M-V_kJ_per_mol": -201.4, "centre": "Cd2", "centre's_charge": 1.53, "centre's_neighbours": [{"atoms": "Cd2–Se5", "group": "SeH(O), which leaves", "length_ang": 3.364, "bond_order": 0.04, "charge": 0.3}, {"atoms": "Cd2–O1", "group": "OH₂", "length_ang": 2.43, "bond_order": 0.08, "charge": -0.83, "hydrogen_bonds_accepted": 0, "angle_from_the_leaving_atom": 111}, {"atoms": "Cd2–O3", "group": "OH₂", "length_ang": 2.512, "bond_order": 0.06, "charge": -0.81, "hydrogen_bonds_accepted": 0, "angle_from_the_leaving_atom": 74}, {"atoms": "Cd2–O4", "group": "OH", "length_ang": 2.174, "bond_order": 0.22, "charge": -1.0, "hydrogen_bonds_accepted": 2, "angle_from_the_leaving_atom": 88}, {"atoms": "Cd2–O8", "group": "OH₂", "length_ang": 2.394, "bond_order": 0.08, "charge": -0.84, "hydrogen_bonds_accepted": 0, "angle_from_the_leaving_atom": 158}, {"atoms": "Cd2–O9", "group": "OH", "length_ang": 2.161, "bond_order": 0.23, "charge": -1.07, "hydrogen_bonds_accepted": 1, "angle_from_the_leaving_atom": 74}]}, "the products' complex"], "barrier_at_25_C_kJ_per_mol": {"ωB97M-V": 125.0, "PBE0-D3(BJ)": 102.3, "r²SCAN-D4": 58.7, "LC-ωPBE-D3(BJ)": 149.5, "ωB97M-V in C-PCM": 125.2}}, "a_third_path": {"mechanism": "oxidation in several steps", "points": ["the reactants' complex", {"point": "saddle 6", "what": "Between the two ends of its descents, Se5–O6 forms, O6–O7 breaks and H17 moves from O6 to O7.", "unstable_mode_per_cm": "468i", "that_mode_mostly_changes": ["O6–O7", "Se5–O6"], "free_energy_at_25_C_kJ_per_mol": {"ωB97M-V": 119.1, "PBE0-D3(BJ)": 84.3, "r²SCAN-D4": 44.8, "LC-ωPBE-D3(BJ)": 141.0, "ωB97M-V in C-PCM": 112.6}, "energy_without_thermal_terms_by_ωB97M-V_kJ_per_mol": 55.5, "centre": "Cd2", "centre's_charge": 1.46, "centre's_neighbours": [{"atoms": "Cd2–Se5", "group": "SeH(O), which leaves", "length_ang": 2.585, "bond_order": 0.41, "charge": -0.44}, {"atoms": "Cd2–O1", "group": "OH", "length_ang": 2.167, "bond_order": 0.2, "charge": -1.02, "hydrogen_bonds_accepted": 2, "angle_from_the_leaving_atom": 138}, {"atoms": "Cd2–O3", "group": "OH₂", "length_ang": 2.314, "bond_order": 0.1, "charge": -0.86, "hydrogen_bonds_accepted": 0, "angle_from_the_leaving_atom": 116}, {"atoms": "Cd2–O4", "group": "OH₂", "length_ang": 2.348, "bond_order": 0.09, "charge": -0.84, "hydrogen_bonds_accepted": 0, "angle_from_the_leaving_atom": 113}], "other_changing_bonds": [{"atoms": "Se5–O6", "length_ang": 2.434, "bond_order": 0.34}, {"atoms": "O6–O7", "length_ang": 1.793, "bond_order": 0.67}], "other_imaginary_modes_counted_as_real_per_cm": ["14i"]}, {"point": "intermediate 4", "what": "an intermediate with the bond whole, and no new group other than water on the metal, after the oxidant has split", "molecules": "CdSeH₁₀O₆ + 2 H₂O", "free_energy_at_25_C_kJ_per_mol": {"ωB97M-V": -136.4, "PBE0-D3(BJ)": -136.3, "r²SCAN-D4": -152.8, "LC-ωPBE-D3(BJ)": -137.0, "ωB97M-V in C-PCM": -137.3}, "energy_without_thermal_terms_by_ωB97M-V_kJ_per_mol": -201.0, "centre": "Cd2", "centre's_charge": 1.5, "centre's_neighbours": [{"atoms": "Cd2–Se5", "group": "SeH(O), which leaves", "length_ang": 2.755, "bond_order": 0.24, "charge": 0.33}, {"atoms": "Cd2–O1", "group": "OH₂", "length_ang": 2.422, "bond_order": 0.08, "charge": -0.84, "hydrogen_bonds_accepted": 0, "angle_from_the_leaving_atom": 93}, {"atoms": "Cd2–O3", "group": "OH₂", "length_ang": 2.435, "bond_order": 0.08, "charge": -0.84, "hydrogen_bonds_accepted": 0, "angle_from_the_leaving_atom": 94}, {"atoms": "Cd2–O4", "group": "OH", "length_ang": 2.183, "bond_order": 0.2, "charge": -1.09, "hydrogen_bonds_accepted": 1, "angle_from_the_leaving_atom": 170}, {"atoms": "Cd2–O8", "group": "OH₂", "length_ang": 2.476, "bond_order": 0.07, "charge": -0.85, "hydrogen_bonds_accepted": 0, "angle_from_the_leaving_atom": 79}, {"atoms": "Cd2–O10", "group": "OH₂", "length_ang": 2.482, "bond_order": 0.07, "charge": -0.81, "hydrogen_bonds_accepted": 0, "angle_from_the_leaving_atom": 88}]}, {"point": "saddle 7", "what": "Between the two ends of its descents, H24 moves from O10 to O6.", "unstable_mode_per_cm": "836i", "that_mode_mostly_changes": ["O6–H24", "O10–H24"], "free_energy_at_25_C_kJ_per_mol": {"ωB97M-V": -142.4, "PBE0-D3(BJ)": -143.2, "r²SCAN-D4": -161.7, "LC-ωPBE-D3(BJ)": -144.7, "ωB97M-V in C-PCM": -147.7}, "energy_without_thermal_terms_by_ωB97M-V_kJ_per_mol": -194.8, "note": "By ωB97M-V, with the thermal terms, it lies under a neighbouring minimum, and so is no barrier from that side.", "centre": "Cd2", "centre's_charge": 1.52, "centre's_neighbours": [{"atoms": "Cd2–Se5", "group": "SeH(O), which leaves", "length_ang": 2.876, "bond_order": 0.16, "charge": 0.31}, {"atoms": "Cd2–O1", "group": "OH₂", "length_ang": 2.414, "bond_order": 0.08, "charge": -0.83, "hydrogen_bonds_accepted": 0, "angle_from_the_leaving_atom": 167}, {"atoms": "Cd2–O3", "group": "OH₂", "length_ang": 2.467, "bond_order": 0.07, "charge": -0.8, "hydrogen_bonds_accepted": 0, "angle_from_the_leaving_atom": 91}, {"atoms": "Cd2–O8", "group": "OH₂", "length_ang": 2.428, "bond_order": 0.08, "charge": -0.83, "hydrogen_bonds_accepted": 0, "angle_from_the_leaving_atom": 94}, {"atoms": "Cd2–O9", "group": "OH", "length_ang": 2.21, "bond_order": 0.19, "charge": -1.0, "hydrogen_bonds_accepted": 2, "angle_from_the_leaving_atom": 103}, {"atoms": "Cd2–O10", "group": "OH₂", "length_ang": 2.287, "bond_order": 0.14, "charge": -0.96, "hydrogen_bonds_accepted": 0, "angle_from_the_leaving_atom": 78}], "other_changing_bonds": [{"atoms": "O6–H24", "length_ang": 1.22, "bond_order": 0.43}, {"atoms": "O10–H24", "length_ang": 1.205, "bond_order": 0.44}]}, "intermediate 3", "saddle 5", "the products' complex"], "barrier_at_25_C_kJ_per_mol": {"ωB97M-V": 125.5, "PBE0-D3(BJ)": 94.5, "r²SCAN-D4": 63.7, "LC-ωPBE-D3(BJ)": 144.8, "ωB97M-V in C-PCM": 136.4}}, "other_minima": [{"point": "intermediate 5", "what": "an intermediate with the bond whole, after the oxidant has split", "molecules": "CdSeH₆O₄ + 4 H₂O", "free_energy_at_25_C_kJ_per_mol": {"ωB97M-V": -134.6, "PBE0-D3(BJ)": -141.6, "r²SCAN-D4": -149.4, "LC-ωPBE-D3(BJ)": -137.9, "ωB97M-V in C-PCM": -137.8}, "energy_without_thermal_terms_by_ωB97M-V_kJ_per_mol": -206.7, "centre": "Cd2", "centre's_charge": 1.5, "centre's_neighbours": [{"atoms": "Cd2–Se5", "group": "SeH(O), which leaves", "length_ang": 2.741, "bond_order": 0.22, "charge": 0.38}, {"atoms": "Cd2–O1", "group": "OH", "length_ang": 2.154, "bond_order": 0.23, "charge": -1.01, "hydrogen_bonds_accepted": 2, "angle_from_the_leaving_atom": 117}, {"atoms": "Cd2–O4", "group": "OH", "length_ang": 2.173, "bond_order": 0.21, "charge": -1.02, "hydrogen_bonds_accepted": 2, "angle_from_the_leaving_atom": 102}, {"atoms": "Cd2–O6", "group": "OH₂", "length_ang": 2.351, "bond_order": 0.09, "charge": -0.86, "hydrogen_bonds_accepted": 0, "angle_from_the_leaving_atom": 105}]}], "net_reaction": {"about": "That bond's reaction with the neutral reagent, between separate molecules in the continuum with no explicit water, each at 1 mol/L but for water, which is pure. The path's own products may differ from these, as by taking up water. Against eight measured equilibria, ωB97M-V's net reactions are 28 kJ/mol (109%) too favourable for the four in which HF replaces a borate's OH, and 6 (47%) off on average for the rest.", "smiles": "OO + [OH][Cd](<-[OH2])(<-[OH2])[SeH] >> O + [OH][Cd](<-[OH2])(<-[OH2])[O][SeH]", "free_energy_at_25_C_kJ_per_mol": {"ωB97M-V": -124.0, "PBE0-D3(BJ)": -117.0, "r²SCAN-D4": -123.6, "LC-ωPBE-D3(BJ)": -124.3, "CCSD(T)": -132.8, "ωB97M-V in C-PCM": -110.9}, "energy_without_thermal_terms_by_ωB97M-V_kJ_per_mol": -141.0}, "other_saddles_or_held_points": {"about": "These are the structures' own B3LYP-D4 energies, with no thermal terms, above the reactants' complex. None is on the paths above.", "list": [{"between": ["intermediate 4", "an intermediate with the bond whole, after the oxidant has split"], "is_a_saddle": false, "energy_kJ_per_mol": -118.2, "changing_bonds_ang": ["Cd–O 3.70"]}, {"between": ["an intermediate with the bond whole, after the oxidant has split", "an intermediate with the bond whole, after the oxidant has split"], "is_a_saddle": true, "energy_kJ_per_mol": -117.1, "changing_bonds_ang": ["Cd–O 2.38", "O–H 1.23", "O–H 1.20"]}, {"between": ["intermediate 2", "intermediate 1"], "is_a_saddle": true, "energy_kJ_per_mol": 34.9, "changing_bonds_ang": ["O–H 1.19", "O–H 1.15", "O–H 1.24", "O–H 1.28"]}, {"between": ["intermediate 2", "an intermediate with the bond broken, and a new group other than water on the metal"], "is_a_saddle": false, "energy_kJ_per_mol": 75.0, "changing_bonds_ang": ["Cd–Se 4.24"]}, {"between": ["the reactants' complex", "an intermediate with the bond broken, and a new group other than water on the metal"], "is_a_saddle": true, "energy_kJ_per_mol": 79.5, "changing_bonds_ang": ["Cd–Se 3.65", "Cd–O 2.56"]}, {"between": ["the reactants' complex", "intermediate 3"], "is_a_saddle": true, "energy_kJ_per_mol": 86.8, "changing_bonds_ang": ["Se–O 2.45", "O–O 1.79"]}, {"between": ["the reactants' complex", "an intermediate with the bond whole, after the oxidant has split"], "is_a_saddle": true, "energy_kJ_per_mol": 93.3, "changing_bonds_ang": ["Se–O 2.44", "O–O 1.78"]}, {"between": ["the reactants' complex", "intermediate 5"], "is_a_saddle": true, "energy_kJ_per_mol": 93.6, "changing_bonds_ang": ["Se–O 2.44", "O–O 1.78"]}]}, "starts_in_the_search": 9976, "doubts": ["Some of these results are doubtful; see the notes after them."], "series": ["Cd(OH)(H₂O)₂ bound to a chalcogen, in which what changes is the group that leaves", "Cd(OH)(H₂O)₂–SeH with each etchant"], "structures_ang": {"the separate cluster": ["O -1.978 -0.094 1.441", "Cd -0.299 -0.751 0.345", "O 1.043 1.238 0.693", "O -1.027 0.287 -1.712", "Se 1.343 -2.600 -0.281", "H -2.199 -0.763 2.105", "H 0.652 1.797 1.385", "H 1.923 1.005 1.032", "H -1.322 1.201 -1.564", "H -0.291 0.363 -2.340", "H 2.155 -1.682 -1.102"], "the reactants' complex": ["O -0.113 -0.615 -1.537", "Cd -1.475 0.652 -0.375", "O -0.406 1.025 1.711", "O 0.005 2.568 -0.896", "Se -3.763 1.810 -0.688", "O 2.360 1.178 -0.668", "O 2.305 0.218 -1.747", "O 0.397 -2.388 0.270", "O 1.860 -0.455 1.431", "O -2.121 -1.428 0.843", "H -0.528 -0.883 -2.370", "H 0.452 0.530 1.716", "H -0.161 1.961 1.775", "H 0.898 2.147 -0.835", "H -0.096 2.817 -1.827", "H -4.529 0.579 -0.423", "H 2.289 0.606 0.143", "H 1.325 -0.095 -1.725", "H 0.695 -3.250 -0.056", "H 0.227 -1.803 -0.544", "H 1.450 -1.288 1.077", "H 2.474 -0.715 2.134", "H -2.258 -1.224 1.781", "H -1.285 -1.947 0.808"], "saddle 1": ["O 1.095 0.939 -2.111", "Cd 0.972 -0.090 -0.139", "O -1.153 -0.967 -0.164", "O 1.556 -2.228 -1.101", "Se 2.529 0.236 1.895", "O -0.350 2.118 0.632", "O 0.451 2.857 1.575", "O -0.481 -3.635 0.156", "O 0.032 3.066 -1.617", "O -2.373 0.638 1.652", "H 0.570 0.468 -2.775", "H -1.090 -1.921 0.062", "H -1.707 -0.524 0.527", "H 0.885 -2.851 -0.736", "H 1.407 -2.225 -2.060", "H 1.582 -0.415 2.819", "H -0.191 2.622 -0.311", "H 1.173 2.211 1.780", "H -0.982 -4.338 -0.286", "H -0.254 -3.994 1.029", "H 0.608 1.968 -1.952", "H 0.699 3.768 -1.618", "H -1.728 1.319 1.338", "H -3.247 0.977 1.405"], "intermediate 1": ["O 0.002 -2.068 -0.222", "Cd -0.858 -0.453 -1.703", "O -3.040 -1.068 -0.591", "O 1.484 0.242 -1.924", "Se -1.440 -1.118 -4.124", "O -1.111 1.233 -0.265", "O -1.875 0.838 0.914", "O 1.311 1.984 0.171", "O -0.049 -0.781 2.150", "O 2.181 0.710 2.391", "H 0.918 -2.292 -0.449", "H -2.968 -1.946 -0.187", "H -2.828 -0.431 0.135", "H 1.627 0.679 -2.778", "H 1.591 0.951 -1.242", "H -0.075 -0.870 -4.621", "H 0.318 1.764 0.090", "H -1.230 0.293 1.434", "H 1.929 1.278 1.617", "H 1.392 2.943 0.059", "H 0.042 -1.661 0.682", "H -0.282 -1.256 2.961", "H 0.786 -0.276 2.346", "H 2.174 1.304 3.157"], "saddle 2": ["O -2.333 0.856 2.024", "Cd -0.533 0.106 0.717", "O 0.487 2.155 1.399", "O -1.111 1.283 -1.237", "Se 1.369 -1.621 1.571", "O 1.220 -0.599 -0.652", "O 0.993 0.248 -2.299", "O -0.165 -2.700 -1.511", "O 2.701 1.496 0.014", "O -2.072 -1.606 0.060", "H -2.750 0.135 2.524", "H 1.371 2.063 0.949", "H 0.678 2.141 2.349", "H -1.919 0.930 -1.638", "H -2.792 -1.248 -0.482", "H 2.244 -0.563 2.105", "H -2.046 1.496 2.696", "H 0.789 -0.547 -2.816", "H 0.213 -3.522 -1.164", "H 0.445 -1.969 -1.188", "H 2.835 2.020 -0.790", "H 2.208 0.671 -0.287", "H -1.499 -2.126 -0.565", "H -0.335 0.900 -1.782"], "the products' complex": ["O 2.161 0.813 0.915", "Cd 0.441 0.556 -0.401", "O 0.335 -1.849 0.319", "O -0.942 0.957 1.606", "Se -1.417 -0.943 -2.933", "O -1.404 0.231 -1.559", "O 1.084 -0.707 2.719", "O 1.763 -0.015 -2.386", "O 0.365 2.897 -1.067", "O -3.071 -0.259 0.376", "H 2.944 0.442 0.480", "H 0.546 -1.700 1.269", "H -0.596 -2.121 0.302", "H -0.474 0.384 2.246", "H -1.766 0.474 1.354", "H -1.210 -2.197 -2.165", "H 1.642 -0.120 2.100", "H 1.642 -0.941 3.474", "H 1.093 -0.483 -2.925", "H 2.422 -0.693 -2.164", "H 0.575 3.474 -0.315", "H -0.540 3.141 -1.321", "H -2.479 -0.128 -0.435", "H -3.114 -1.217 0.511"], "saddle 3": ["O -0.649 -0.127 -1.755", "Cd -0.075 -1.011 0.249", "O -2.456 -1.539 0.405", "O 0.009 -3.207 -0.686", "Se 0.636 -0.858 2.735", "O -1.388 1.703 0.907", "O -0.538 2.190 1.969", "O 2.387 1.923 -0.945", "O -0.159 2.278 -1.231", "O 2.144 -0.733 -0.668", "H -1.599 -0.241 -1.908", "H -2.611 -2.142 1.150", "H -2.918 -0.721 0.652", "H 0.888 -3.383 -1.059", "H -0.114 -3.889 -0.006", "H -0.701 -1.211 3.247", "H -0.896 2.015 0.048", "H -0.097 1.359 2.277", "H -0.515 2.983 -1.789", "H 2.651 2.353 -0.118", "H -0.492 0.904 -1.644", "H 1.402 2.149 -1.065", "H 2.792 -1.045 -0.018", "H 2.303 0.251 -0.748"], "intermediate 2": ["O -0.477 -1.460 -1.138", "Cd -0.086 0.701 -1.311", "O 0.430 1.222 0.893", "O -2.354 1.229 -0.597", "Se 0.562 2.436 -3.091", "O 2.367 -0.487 -1.300", "O 2.056 -1.863 -0.975", "O -2.486 -1.267 0.497", "O 3.104 0.495 1.137", "O -1.179 -0.159 2.594", "H -0.771 -1.786 -2.001", "H -0.116 0.706 1.542", "H 1.367 0.989 1.077", "H -2.927 1.371 -1.366", "H -2.648 0.372 -0.203", "H -0.461 3.400 -2.643", "H 2.711 -0.138 -0.439", "H 1.035 -1.831 -1.010", "H -3.118 -2.000 0.453", "H -1.731 -1.475 -0.149", "H 3.363 -0.154 1.811", "H 3.774 1.196 1.182", "H -0.708 -0.831 3.109", "H -1.707 -0.665 1.926"], "saddle 4": ["O -0.026 -0.419 2.100", "Cd -0.132 -0.745 -0.069", "O -2.354 0.231 -0.235", "O 0.423 1.517 -0.575", "Se -0.597 -2.747 -1.753", "O -0.201 -0.495 -2.705", "O 0.205 1.181 -3.223", "O 2.542 0.147 2.203", "O 2.302 -0.969 -0.261", "O -2.194 1.042 2.344", "H -0.165 -1.259 2.563", "H -2.464 0.595 0.682", "H -3.020 -0.469 -0.320", "H 0.376 1.514 -1.574", "H 1.352 1.692 -0.359", "H -2.044 -2.481 -1.832", "H 0.623 -0.851 -3.087", "H -0.692 1.408 -3.522", "H 1.545 -0.015 2.252", "H 2.649 1.110 2.192", "H 2.565 -1.901 -0.214", "H 2.574 -0.574 0.608", "H -1.329 0.518 2.342", "H -1.936 1.970 2.443"], "intermediate 3": ["O -1.005 -0.020 1.364", "Cd 0.346 -0.262 -0.357", "O 0.625 2.161 -0.543", "O 1.791 -0.692 -1.958", "Se 2.849 -0.619 1.248", "O 3.697 -1.039 -0.307", "O -0.617 2.518 1.833", "O -0.035 -2.714 -0.297", "O -3.261 -0.586 0.186", "O -1.557 -0.055 -1.846", "H -0.829 1.531 1.741", "H 1.568 2.373 -0.464", "H 0.214 2.464 0.309", "H 1.926 0.124 -2.461", "H -1.549 -0.768 -2.503", "H 3.152 0.831 1.251", "H -0.725 -0.610 2.078", "H -3.911 0.099 0.400", "H -0.213 -3.004 0.612", "H 0.783 -3.174 -0.545", "H -2.445 -0.376 0.747", "H 2.982 -0.897 -1.047", "H -2.315 -0.261 -1.238", "H -1.471 2.973 1.800"], "saddle 5": ["O 0.758 0.958 2.180", "Cd 0.170 -0.447 0.286", "O -0.559 -2.030 -1.522", "O -0.534 1.289 -0.817", "Se 2.716 -0.632 -1.905", "O 2.561 -2.368 -1.344", "O 0.393 3.202 0.710", "O -1.976 -0.899 1.245", "O 1.390 -2.113 0.922", "O -3.098 0.936 -0.393", "H 1.678 0.809 2.446", "H 0.284 -2.462 -1.743", "H -1.104 -2.735 -1.139", "H 0.058 2.543 0.021", "H -2.144 1.161 -0.635", "H 1.558 -0.642 -2.827", "H -0.225 1.236 -1.733", "H 1.200 3.584 0.333", "H 0.739 1.865 1.774", "H -2.002 -0.641 2.179", "H -3.464 1.741 0.002", "H 2.136 -2.315 -0.406", "H -2.544 -0.237 0.767", "H 2.011 -1.804 1.599"], "saddle 6": ["O -1.257 -0.843 2.093", "Cd -0.527 -1.052 0.063", "O 0.227 1.133 -0.049", "O -2.577 -0.450 -0.911", "Se 0.794 -2.793 -1.320", "O 2.703 -1.356 -1.787", "O 4.033 -0.188 -2.071", "O -0.178 1.502 2.629", "O 2.732 1.831 -0.857", "O -3.783 -0.428 1.491", "H -1.030 -1.608 2.641", "H 1.154 1.320 -0.352", "H 0.167 1.448 0.887", "H -2.932 -1.154 -1.475", "H -3.182 -0.403 -0.120", "H 0.095 -2.445 -2.571", "H 2.096 -0.641 -1.524", "H 3.961 -0.169 -3.040", "H -0.885 2.116 2.877", "H -0.620 0.601 2.549", "H 2.643 2.578 -1.467", "H 3.263 1.149 -1.356", "H -4.041 0.444 1.826", "H -2.853 -0.591 1.846"], "intermediate 4": ["O -1.612 -1.269 0.449", "Cd 0.222 0.126 -0.297", "O -1.366 1.880 -0.867", "O 0.211 -0.664 -2.332", "Se 0.693 1.113 2.231", "O 1.252 -0.437 2.919", "O -1.434 1.011 -3.415", "O 1.642 -1.670 0.647", "O -0.838 -2.028 2.924", "O 2.076 1.562 -1.109", "H -2.413 -0.727 0.516", "H -1.458 1.731 -1.847", "H -0.950 2.751 -0.773", "H -1.406 -1.553 1.382", "H -0.147 -1.563 -2.314", "H -0.741 1.054 2.613", "H -0.774 0.307 -3.074", "H -0.948 1.528 -4.074", "H 2.551 -1.540 0.339", "H 1.612 -1.285 1.582", "H -0.037 -1.417 3.002", "H -1.439 -1.761 3.634", "H 2.618 1.081 -1.754", "H 2.684 1.771 -0.382"], "saddle 7": ["O -0.956 -0.244 2.029", "Cd -0.091 0.428 -0.122", "O -2.377 0.007 -0.948", "O -0.807 -2.865 1.370", "Se 0.599 1.796 -2.557", "O -0.060 3.321 -1.864", "O 2.988 -1.518 0.348", "O 2.016 0.927 0.977", "O 0.529 -1.657 -0.515", "O -0.816 2.555 0.302", "H -1.633 -3.235 1.023", "H -2.368 0.131 -1.911", "H -2.960 0.710 -0.619", "H -1.864 0.074 2.151", "H -1.029 -1.230 1.925", "H -0.618 1.309 -3.256", "H 2.076 -1.655 -0.072", "H 1.889 0.996 1.936", "H 0.367 -1.881 -1.443", "H 2.515 0.079 0.837", "H 3.617 -1.505 -0.389", "H -0.315 -2.499 0.563", "H -0.250 2.943 0.985", "H -0.453 3.012 -0.752"], "intermediate 5": ["O 1.043 1.719 -0.758", "Cd -0.256 0.111 -0.151", "O -0.480 -2.863 -2.128", "O -1.927 -0.891 -1.112", "Se -0.966 -0.014 2.493", "O 1.303 -1.622 -0.454", "O -3.069 -1.246 1.256", "O 2.967 0.158 -1.717", "O 1.444 2.731 1.629", "O 0.302 1.011 3.325", "H 0.593 2.297 -1.392", "H 2.306 0.842 -1.397", "H -1.124 -2.163 -1.800", "H -2.365 -0.304 -1.745", "H -2.753 -1.113 0.312", "H -1.996 1.039 2.382", "H 2.019 -1.160 -0.955", "H -3.824 -0.647 1.356", "H 0.704 1.644 2.661", "H -0.834 -3.709 -1.815", "H 1.291 2.419 0.681", "H 1.004 3.592 1.690", "H 3.796 0.366 -1.260", "H 0.824 -2.199 -1.101"]}, "notes_on_the_results": {"doubts": ["For saddle 5: the surface is so flat that the vibrations don't confirm it as a saddle."]}, "run_times": ["search by a learned potential (OrbMol-v2) plus a model of solvation, 2 runs (24 atoms): 391 to 655 s each on 32 vCPUs (AMD EPYC).", "convergence of saddles, with the descents to their ends, by B3LYP-D4 in C-PCM water, in PySCF, 24 runs (24 atoms): 232 to 1,560 s each on 8 vCPUs (AMD EPYC, Intel Xeon).", "relaxation of the lowest candidates by B3LYP-D4 in C-PCM water, in PySCF, 13 runs (24 atoms): 43 to 596 s each on 8 vCPUs (AMD EPYC, Intel Xeon).", "vibrations by B3LYP-D4 in C-PCM water, in PySCF, 23 runs (12 to 24 atoms): 118 to 1,360 s each on 16 vCPUs (AMD EPYC, Intel Xeon).", "def2-TZVPD single points in PySCF, in four functionals in SMD water, and in ωB97M-V also in C-PCM and a vacuum, 37 runs (3 to 24 atoms): 18 to 1,446 s each on 4 vCPUs (AMD EPYC, Intel Xeon).", "search by a learned potential (OrbMol-v2) plus a model of solvation, 6 runs (11 to 24 atoms): 93 to 3,037 s each on 16 vCPUs (AMD EPYC, Intel Xeon).", "relaxation of the lowest candidates by B3LYP-D4 in C-PCM water, in PySCF, 6 runs (3 to 13 atoms): 17 to 311 s each on 4 vCPUs (AMD EPYC).", "vibrations by B3LYP-D4 in C-PCM water, in PySCF, 4 runs (3 to 13 atoms): 7 to 289 s each on 4 vCPUs (AMD EPYC, Intel Xeon).", "search by a learned potential (OrbMol-v2) plus a model of solvation, 2 runs (3 to 4 atoms): 10 to 60 s each on 4 vCPUs (AMD EPYC)."]}